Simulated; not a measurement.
{"fragment": "CH2C(C)CCCH", "formula": "C6H3", "face": "Ru(10-15)", "about": "Part of a network of reactions for the thermal atomic layer deposition of Ru on itself. The slab was cut from the crystal at rev-vdW-DF2's lattice (a = 2.711, c = 4.276 Å), and is 7.2 Å thick, with its lowest 50% of atoms held. It has narrow (0001) terraces, between steps of both close-packed sorts. In rev-vdW-DF2's tests of this slab with Cl, CO and an adatom, a finer k-mesh than the energies' moved an energy of adsorption by up to 0.01 eV (0.6%), a wider cell (where the site was the same) by 0.01 eV (0.6%), and more held layers by 0.13 eV (7.0%), where the percentages are of those energies' mean size.", "method": "Plane-wave PAW DFT. rev-vdW-DF2 made the structures and vibrations, from starts that learned potentials proposed, and r²SCAN+rVV10, optB88-vdW and RPBE are single points on those structures. optB88-vdW is close kin to rev-vdW-DF2, so their agreement shows little, and RPBE has no dispersion, so it binds large fragments too weakly. A star marks what is adsorbed. Each fragment is alone in its cell on a clean face, where a film that grows is crowded and rough. Energies are electronic, with no zero-point energy unless they say so. The slab is Ru80, with its lowest 40 atoms held, in a cell of 1.35 nm² by 22.5 Å, with a dipole correction. Its k-mesh is 2×2 shifted for structures and 3×3 for energies, which are extrapolated from a Gaussian smearing of 0.2 eV. Each energy had a search for lower electronic states. rev-vdW-DF2's also tested for a magnet, and the other methods have spin only where it found one. Free molecules and solids were relaxed in rev-vdW-DF2 too, in cells and meshes of their own, and each method has one cutoff for them and the slab. Atoms count as bonded within 1.22 times the sum of their covalent radii plus 0.1 Å, and hollows of different stacking aren't told apart. Wavenumbers are with the slab held still, so by the reduced mass the stretch of a bond to one of its atoms is too low, by up to about half where that atom is much the lighter.", "search": "The learned potential PET-MAD relaxed 112 starts, which were made by docking it at random sites. It then tried 96 changes to the lowest. Another learned potential relaxed 144 more starts. DFT relaxed 5 of the proposed structures.", "known_errors": ["Against 9 binding energies of H, O and small molecules on Ru, Rh and Ir, derived from measurements, the mean absolute error was 0.33 eV (29% of the mean size) in rev-vdW-DF2, 0.49 (43%) in r²SCAN+rVV10, 0.33 (29%) in optB88-vdW and 0.29 (25%) in RPBE. In rev-vdW-DF2, all of them were too strong. RPBE's error is mostly that of NH₃ and two alkanes, which it binds too weakly or not at all. In rev-vdW-DF2, 7 differences between them of over 0.2 eV (0.61 on average) were 25% off, and 100% had the right sign. So rev-vdW-DF2 missed our pass mark (0.2 eV and 25%, with differences under 50% off and 85% right in sign). Trends between faces are barely tested. No measured case had a halogen, a precursor or a large ligand, or was on Mo or a compound.", "A random 75 early fragments were searched again, about three times as hard and from another seed. In rev-vdW-DF2 that found a state over 0.1 eV lower (3% of a mean formation energy) in 6 of them, by at most 0.8 eV. The larger ones among them had had about 50 to 65 starts on PET-MAD, where later ones have 112."], "first_starts_that_became_something_else_on_PET-MAD": {"cyclo[C(CH2)CCCHC]*": 2, "cyclo[C(CCCH)CCH2]*": 2, "CH2CCCCCH*": 1, "CH2C(C)CHCC*": 1, "others": 2}, "formation_energy_eV": {"reaction": "6 CH4(g) → CH2C(C)CCCH* + 10.5 H2(g)", "rev-vdW-DF2": 5.79, "r²SCAN+rVV10": 6.43, "optB88-vdW": 6.07, "RPBE": 7.98, "range": "2.19 eV, 33% of their mean size (0.64 eV without RPBE)", "signs": "agree"}, "in_rev-vdW-DF2": {"bonded": "C to 4 Ru; C to 2 Ru (×4); C to 1 Ru", "bonds_to_the_slab_Å": {"C1–Ru(s)": [2.02, 2.06, 2.33, 2.36], "C2–Ru(s)": [2.42, 2.53], "C3–Ru(s)": [2.16], "C6–Ru(s)": [2.05, 2.39], "C7–Ru(s)": [2.08, 2.36], "C8–Ru(s)": [2.14, 2.18]}, "own_bonds_Å": {"C1–C2": 1.45, "C2–C3": 1.47, "C3–H4": 1.1, "C3–H5": 1.1, "C2–C6": 1.46, "C6–C7": 1.39, "C7–C8": 1.38, "C8–H9": 1.1}, "bader_charge_e": -1.33, "bader_charges_e": {"C1": -0.52, "C2": -0.01, "C3": -0.18, "H4": 0.05, "H5": 0.02, "C6": -0.19, "C7": -0.34, "C8": -0.24, "H9": 0.08}, "work_function_eV": {"clean": 4.87, "with_it": 4.63}, "d_band_centre_of_the_bonded_atoms_when_clean_eV": -1.44, "largest_move_of_a_slab_atom_Å": 0.12, "wavenumbers_cm-1": "146 223 243 257 298 344 362 384 439 474 521 542 572 631 658 741 900 972 994 1016 1216 1229 1374 1540 2956 2978 3026", "poses_and_their_eV_above_it_on_the_structures_mesh": [["C to 4 Ru; C to 2 Ru (×4); C to 1 Ru", 0.0], ["C to 4 Ru; C to 1 Ru (×2); C to 2 Ru (×3)", 0.15], ["C to 3 Ru; C to 2 Ru (×3); C to 1 Ru (×2)", 0.22], ["C to 3 Ru (×3); C to 2 Ru (×2); C to 1 Ru", 0.27]], "structure_Å": "C1 0.00 0.00 0.16; C2 -0.69 1.03 0.90; C3 0.20 1.96 1.62; H4 0.82 1.50 2.40; H5 -0.26 2.90 1.95; C6 -2.14 1.09 0.75; C7 -3.24 1.84 1.13; C8 -4.43 2.40 1.55; H9 -4.79 2.40 2.59; Ru(s) -0.79 1.47 -1.47; Ru(s) -0.51 -1.23 -1.41; Ru(s) 1.50 1.81 -0.09; Ru(s) 1.75 -0.97 -0.12; Ru(s) -3.15 2.62 -0.80; Ru(s) -2.91 -0.11 -0.73; Ru(s) -5.16 1.03 0.02; Ru(s) -5.34 3.69 0.11"}, "run_times": ["a search for a fragment's poses with the learned potential PET-MAD (89 atoms): 753 s on 16 vCPUs (Intel Xeon).", "relaxations with a learned potential, and not DFT (89 atoms): 18 s on one shared H100.", "rev-vdW-DF2 relaxation of a slab, 6 runs (80 to 89 atoms): 45 to 243 s each on 16 vCPUs (AMD EPYC, Intel Xeon).", "rev-vdW-DF2 single point on a slab, with a search for lower electronic states, 3 runs (80 to 89 atoms): 29 to 1,011 s each on 16 vCPUs (AMD EPYC, Intel Xeon).", "r²SCAN+rVV10 single point on a slab, with a search for lower electronic states, 2 runs (80 to 89 atoms): 156 to 381 s each on 16 vCPUs (AMD EPYC, Intel Xeon).", "optB88-vdW single point on a slab, with a search for lower electronic states, 2 runs (80 to 89 atoms): 54 to 134 s each on 16 vCPUs (AMD EPYC, Intel Xeon).", "RPBE single point on a slab, with a search for lower electronic states, 2 runs (80 to 89 atoms): 37 to 41 s each on 16 vCPUs (AMD EPYC).", "rev-vdW-DF2 force constants of an adsorbate by finite differences in the DFT code, 2 runs (89 atoms): 464 to 733 s each on 16 vCPUs (AMD EPYC)."]}